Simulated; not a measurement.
{"formula": "ScNbO4", "space_group": "Pnc2", "property": "point defect", "of": {"defect": "Ti on Nb's site"}, "method": {"name": "HSE06 supercell at one k-point, with the atoms held where r²SCAN left them after a search in PBEsol, and corrected for its size", "program": "VASP 6.6.1, with our DFT code for the band gap and the permittivities, and pydefect 0.10.1 for the correction"}, "notes": ["Charges from +3 to −1 were calculated, in a supercell of 96 atoms whose images lie 11.2 Å apart. There, at one mean-value k-point, away from Γ, VASP relaxed 15 defect structures with PBEsol, and then, with r²SCAN, the best at each charge that the defect held. A relaxation stops, often at its first step in the second functional, once it is predicted to gain under 4 meV more in the first or 8 meV in the second, and that gain is counted. One that runs out of steps may have up to 50 meV left. The size correction (after Kumagai and Oba) uses a static permittivity of 18 to 29 by axis.", "VASP then ran HSE06 on four of the defect's structures and on the perfect cell, with the atoms held. Those are the states that were stable in r²SCAN or might become so, with any other spin that lay lowest in PBEsol but that neither of the two could hold, and the hybrid hasn't tested any other charge. The valence-band top is the perfect cell's highest level, moved by r²SCAN's step from its k-point to the true top, and the gap of 4.9 eV is HSE06's by our DFT code.", "Where Ti has a partly filled d or f shell, its levels are less sure, since its structures and spins come from semilocal functionals, and a hybrid too can misplace such a shell.", "This Ti has no valence electron left to give once the defect's charge is −1, so at +1 the further holes are on the host's atoms. Only the nearest neighbours are listed, so longer bonds may be left out.", "The remaining notes are on the crystal's structure and ground state.", "In a wide-gap oxide of Ti, V, Nb, Ta, Mo or W, the gap in r²SCAN is typically 0 to 15% below the measured edge of absorption, by our tests."], "caution": "Some of these results are doubtful; see the notes after them.", "values": {"host_band_gap_eV": 4.92, "stable_charges": [2, 1, -1], "further_charges_may_be_stable": true, "transition_levels": [{"charges": "+2/+1", "above_valence_band_eV": 0.59, "below_conduction_band_eV": 4.32}, {"charges": "+1/-1", "above_valence_band_eV": 1.13, "below_conduction_band_eV": 3.79}]}, "structure": {"cell": {"a": 5.104, "b": 4.813, "c": 5.705}, "sites": [["Sc", "2a", 0, 0, 0], ["Nb", "2b", 0.5, 0, 0.3667], ["O", "4c", 0.189, 0.2115, 0.2853], ["O", "4c", 0.337, 0.7397, 0.5658]], "relaxed_in": "r²SCAN", "starting_structure": "a calculated one from the Alexandria database"}, "ground_state": {"method": "r²SCAN", "program": "our DFT code", "energy_above_hull_meV_per_atom": 14, "magnetic_order": "none"}, "notes_on_the_results": {"notes": ["As the Fermi level rises through the gap, the defect's charge goes from +2 to +1, then −1. (+2/+1) lies 0.59 eV above the valence-band top and 4.32 eV below the conduction-band bottom. (+1/−1) lies 1.13 eV above the valence-band top and 3.79 eV below the conduction-band bottom. It takes more than one electron at once, but there the charge 0 lies 0.04 eV higher, so near that a negative U isn't shown.", "Counting from the valence-band top, the study from r²SCAN's energies, in the same gap, has (+2/+1) at 0.75 eV; (+1/0) at 0.89 eV; (0/−1) at 1.10 eV.", "At a charge of −1, it has 6 O at 1.87 to 2.21 Å, where Nb had 6 O at 1.88 to 2.23 Å. At a charge of +1, it has 6 O at 1.80 to 2.30 Å, where Nb had 6 O at 1.88 to 2.23 Å, and lies 0.3 Å off the site, and one O atom has moved 1.0 Å off its site, and two O have formed a bond of 1.49 Å. At a charge of +2, with one unpaired electron and 83% of the atoms' spin on two O, it has 6 O at 1.79 to 2.21 Å, where Nb had 6 O at 1.88 to 2.23 Å, and lies 0.4 Å off the site, and one O atom has moved 1.3 Å off its site, and two O have formed a bond of 1.45 Å.", "At a charge of 0, HSE06 leaves a force of 0.9 eV/Å, net of any in the perfect cell, on an atom of a localised state that misses being stable by 0.04 eV, so that state might gain up to some tenths of an eV by relaxing.", "In the study in r²SCAN, the last hole at a charge of +2 is bound hardly more deeply, if at all, than one that traps itself in the perfect crystal, which gains 0.66 eV with its self-interaction avoided. So it may belong or pass to the host, and that charge may not be stable. In such a compound of Nb, HSE06's gap may be too wide as well as too narrow, and the levels' depths err with it.", "The remaining notes are on the crystal's structure and ground state.", "The crystal lies 14 meV per atom above another structure of this formula, one from the Materials Project in space group P2/c."], "on_the_method": {"known_error": "Only two deep acceptors' levels were checked, which were 0.06 and 0.13 eV deeper than measured."}}, "run_times": {"this_property": ["Our DFT code, r²SCAN single point (12 atoms, 72 k-points): 8 s on 4 vCPUs (AMD EPYC).", "Our DFT code, HSE06 single point with band energies (12 atoms, 36 k-points, bands at 2 k-points): 35 s on 16 vCPUs (AMD EPYC).", "Our DFT code, r²SCAN single point with band energies (12 atoms, 128 k-points, bands at 4 k-points): 10 s on 4 vCPUs (AMD EPYC).", "Our DFT code, r²SCAN DFPT Γ-point phonons, permittivity and Born charges with their ground state (12 atoms, 72 k-points, further k-points of its own for the field's response): 21 s on 16 vCPUs (AMD EPYC).", "pydefect, finite-size charge corrections, 19 runs: 2 to 4 s each on 4 vCPUs (AMD EPYC), summing to 47 s.", "Its runs, timed or not, include those on the perfect crystal, and the semilocal search for the defect's structures."]}}